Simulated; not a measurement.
{"formula": "ErScO2Se", "space_group": "P2_1/m", "property": "electric field gradients and quadrupole couplings", "method": {"name": "r²SCAN", "program": "our DFT code", "known_error": "In our tests on 74 crystals, 83 quadrupole couplings of various elements lay typically 10% from the measured ones, and within 25% four times in five, though small ones can be far off."}, "notes": ["The gradients are for atoms at rest. Vzz is the tensor's principal value of largest size. A coupling is the size of eQVzz/h, for the isotope's tabulated quadrupole moment Q (Stone, IAEA, INDC(NDS)-0833, 2021). A site's number counts its element's sites in the structure's order.", "Any hyperfine field from the 4f moments of Er is left out.", "The remaining notes are on the crystal's structure and ground state.", "Er is calculated as trivalent, with its 4f electrons held in the core, so their moment and levels are left out. Its PAW file is pslibrary's, regenerated with an added f projector that was set by agreement with VASP.", "The gap in r²SCAN is usually too narrow, but the 4f levels that are left out, above all Pr's and Tb's, can really lie inside a wide gap, and make the real one narrower still."], "caution": "Some of these results are doubtful; see the notes after them.", "structure": {"cell": {"a": 6.303, "b": 3.901, "c": 7.258, "beta": 109.87}, "sites": [["Er", "2e", 0.1857, 0.25, 0.4317], ["Sc", "2e", 0.1595, 0.25, 0.9243], ["O", "2e", 0.9729, 0.25, 0.1074], ["O", "2e", 0.9841, 0.25, 0.6307], ["Se", "2e", 0.5355, 0.25, 0.2559]], "relaxed_in": "r²SCAN", "starting_structure": "a calculated one from the Alexandria database"}, "values": {"sites": {"Er": {"Vzz_1e21_V_per_m2": null}, "Sc": {"Vzz_1e21_V_per_m2": 4.05, "asymmetry": 0.57, "Vzz_axis": "along a", "isotope": "45Sc", "quadrupole_coupling_size_MHz": 21.5, "highest_NQR_line_MHz": 4.46}, "O1": {"Vzz_1e21_V_per_m2": -0.88, "asymmetry": 0.82, "isotope": "17O", "quadrupole_coupling_size_MHz": 0.545, "highest_NQR_line_MHz": 0.148}, "O2": {"Vzz_1e21_V_per_m2": 1.25, "asymmetry": 0.38, "isotope": "17O", "quadrupole_coupling_size_MHz": 0.775, "highest_NQR_line_MHz": 0.226}, "Se": {"Vzz_1e21_V_per_m2": 4.22, "asymmetry": 0.67}}}, "ground_state": {"method": "r²SCAN", "program": "our DFT code", "energy_above_hull_meV_per_atom": 0, "magnetic_order_without_4f_moments": "none"}, "notes_on_the_results": {"notes": ["In 10²¹ V/m², Vzz comes out as +10.6 (asymmetry 0.37) at Er. That isn't given as a value, since the 4f electrons are frozen as a round shell, which leaves out their own gradient.", "Where the asymmetry is near 1, Vzz's sign and axis say little."]}, "run_times": {"this_property": ["Our DFT code, r²SCAN single point with electric field gradients (10 atoms, 210 k-points): 19 s on 4 vCPUs (Intel Xeon)."]}}